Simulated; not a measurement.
{"material": "amorphous SiO₂/largely crystalline HfO₂ with an oxide layer of 50% Al and 50% Ho, at 10.9×10¹⁴ cations/cm²", "family": "thinner and thicker dipole layers between amorphous silica and largely crystalline hafnia", "design": {"dopant": "Al", "codopant": "Ho", "share": 50, "cations": 12}, "added_cations_1e14_per_cm2": {"Al": 5.44, "Ho": 5.44}, "method": "Learned potentials made this structure. NEP89 quenched the two films, and PET-MAD relaxed them, and then, with every mass set to 25 u, melted the middle of the stack at 5000 K, held it at 3200 K for 4.5 ps, cooled it to 1400 K in 9 ps and then to 100 K, and relaxed it. r²SCAN in our DFT code at 500 eV (PAW, Γ point, dipole correction) then relaxed it for up to 12 steps, towards 0.12 eV/Å. Atoms tagged 0 stayed where the potentials put them, and those tagged 2 moved as one body. The undoped stacks' and crystalline oxides' values were calculated beforehand in our DFT code, with the same PAW files. A threshold shift is the vacuum step of a blank, which is the same stack with a layer of HfO₂, less this stack's. The learned potential is poor for open 4f shells, so it melted Y in place of Ho, and only the DFT relaxation tells the two apart. There Ho is trivalent, with its 4f electrons held in the core, so their levels are left out of the gap. The blank's layer has as many cations as this one. What HSE06 adds to the blank is taken from a blank with eight. No cell was tested for whether bonds still join the silica to the hafnia.", "check_against_measurements": "At this dose the method failed its check. With La, Al and Y, mean shifts from the blank were 0.37 V off, where predicting no shift gives 0.29, though the three came out in the measured order. From the stack with no layer, which wasn't the check's zero, they were 0.20 V off. The measured values were interpolated or scaled from other doses, and the other elements and quantities are unchecked at this one. Measured with Al alone, in other stacks: +40 mV for each 10¹⁴/cm² (Suarez-Segovia et al., IEEE Electron Device Letters), and +0.12 V for 0.56 nm of its oxide (Zheng et al., IEEE Transactions on Electron Devices, 2022). No measured shift was compared for Ho.", "limits": "There is no silicon channel, gate metal or fixed charge, and the layer was put at the interface by hand. The potentials have no explicit long-range electrostatics. PET-MAD's energies favour large dipoles more than r²SCAN's do, so it probably exaggerates differences between layers. The slab's free faces can set its gap. The melt's height is fixed by an assumed volume for each oxide, which the added thickness mostly repeats.", "note": "This is one small glass. Its step scatters from glass to glass by 0.6 to 1.2 V, depending on the layer, so only the mean of many is a prediction. A state's shares are as our DFT code divides it among the atoms, and another division would give other shares.", "caution": "Some of these results are doubtful; see the notes after them.", "zero_of_the_shifts": "The blank only adds HfO₂ to HfO₂, which should shift nothing, yet its vacuum step lies 0.41 ± 0.05 V from that of the stack with no layer, for an unknown cause. So the zero of these shifts is unsure by about that much, and those from the blank were mostly more negative than the measured ones. This layer's mean shift is negative from the blank and positive from the stack with no layer, so the calculation doesn't show which way it moves a threshold.", "threshold_shift_of_all_cells_V": {"mean": -0.282, "standard_error": 0.087, "cells": 128, "mean_from_the_stack_with_no_layer": 0.128}, "r2SCAN": {"vacuum_step_hafnia_less_silica_eV": -1.639, "slab_gap_eV": 4.155, "highest_filled_state_shares": {"O": 0.95, "Si": 0.04, "Hf": 0.0, "Al": 0.0, "Ho": 0.01}, "lowest_empty_state_shares": {"O": 0.4, "Si": 0.0, "Hf": 0.6, "Al": 0.0, "Ho": 0.0}, "threshold_shift_V": -0.448, "largest_force_left_eV_per_angstrom": 0.118, "dopants": {"Al": {"effective_coordination_number": 4.17, "oxygen_bond_angstrom": 1.802, "share_of_its_oxygens_on_Si": 0.38, "share_of_its_oxygens_on_Hf": 0.48}, "Ho": {"effective_coordination_number": 5.36, "oxygen_bond_angstrom": 2.234, "share_of_its_oxygens_on_Si": 0.39, "share_of_its_oxygens_on_Hf": 0.54}}, "Si_O_Si_bridges": 40, "oxygens_on_one_Si": 16, "O_O_bonds": 0}, "structure_from_the_learned_potentials": {"cell_angstrom": [10.5, 10.5, 30.0], "elements": "O O Si O Si O O O O O Si Si O O O O O O O Si O O Si O O O O O Si O O O O Si O Si O Si O O Si O O O Si O O O Si O Si Si Si Si Si O O O O O O O O O Si Si Si Si O Si O Si O O O Hf O O O O O O O Hf Hf O O O O O Hf Hf O O O O O O Hf Hf O O Hf O Hf O O Hf Hf O Hf Hf O O Hf O Hf O O Hf O O O O O O Hf O Hf O O Hf O O O Hf O Hf Hf O O Hf Hf O O O O O Al O O O Al Ho Al Ho O O Ho O Al O Ho Al O O O Ho O Al O O Ho O", "tags": "111011001000011111000100110010101011101010011011010000000011000001111111212212121112222111212211112111111221122112221222212122221122111211222112111111111111111111111111111111", "positions_angstrom": [[2.351, 3.839, 12.214], [10.292, 4.742, 9.589], [2.291, 0.568, 9.495], [2.556, 7.418, 8.719], [2.609, 3.339, 10.692], [5.519, 6.352, 15.357], [2.048, 0.667, 7.892], [3.734, 3.728, 5.958], [1.565, 9.613, 9.868], [0.396, 8.59, 7.674], [4.088, 7.032, 8.369], [5.14, 9.681, 6.84], [4.251, 5.845, 7.281], [0.872, 1.274, 14.813], [3.853, 0.426, 9.886], [6.577, 3.878, 14.998], [0.376, 7.36, 10.079], [0.309, 5.936, 12.08], [7.866, 5.01, 7.569], [4.957, 4.532, 6.643], [5.914, 10.472, 8.041], [8.207, 10.495, 9.329], [1.022, 4.642, 8.532], [4.654, 8.32, 7.579], [6.298, 1.444, 10.385], [6.293, 8.823, 10.168], [7.579, 8.41, 7.87], [7.849, 2.363, 8.309], [9.201, 1.69, 12.354], [9.134, 9.117, 5.798], [10.267, 2.808, 12.786], [1.551, 3.405, 7.62], [7.01, 4.363, 9.94], [1.189, 8.236, 9.022], [7.703, 4.61, 17.618], [10.107, 5.981, 10.666], [4.217, 8.283, 11.899], [7.139, 3.821, 8.389], [6.252, 6.509, 11.676], [9.204, 5.132, 5.426], [2.687, 4.662, 13.587], [6.347, 9.361, 5.764], [3.873, 10.435, 6.166], [2.27, 4.584, 9.654], [4.757, 1.4, 10.878], [7.524, 7.031, 5.683], [8.552, 6.332, 10.644], [1.78, 1.947, 10.249], [2.306, 0.413, 6.308], [4.17, 2.909, 10.627], [7.704, 5.474, 6.021], [7.001, 9.549, 8.864], [0.225, 5.644, 5.814], [2.143, 3.384, 6.078], [7.676, 8.526, 6.245], [5.615, 3.677, 7.86], [6.231, 4.824, 5.614], [2.024, 1.841, 5.575], [4.768, 6.734, 9.756], [8.815, 2.017, 10.822], [0.423, 7.21, 5.358], [0.58, 5.734, 7.408], [1.295, 9.807, 5.643], [1.266, 4.502, 5.249], [0.193, 8.676, 6.083], [5.395, 7.674, 10.941], [7.346, 5.389, 11.192], [7.776, 1.505, 9.726], [7.782, 4.569, 12.482], [5.254, 4.787, 15.193], [2.726, 10.012, 15.757], [1.868, 0.875, 16.098], [9.253, 6.869, 22.916], [7.572, 8.149, 20.742], [7.504, 9.622, 24.689], [5.756, 8.333, 24.31], [3.92, 0.243, 21.142], [2.258, 4.349, 22.726], [5.752, 7.893, 18.9], [4.007, 1.939, 24.748], [1.896, 7.66, 19.234], [7.347, 10.074, 17.216], [5.845, 2.736, 19.007], [9.26, 3.091, 24.314], [0.505, 0.505, 23.215], [5.761, 4.341, 22.729], [0.509, 1.939, 24.743], [7.782, 2.055, 16.927], [2.752, 10.176, 18.96], [9.571, 8.083, 19.043], [9.254, 8.334, 24.308], [5.852, 9.202, 20.554], [4.001, 9.624, 24.684], [7.505, 7.182, 24.736], [2.637, 5.126, 18.891], [3.993, 8.183, 20.729], [3.697, 7.624, 17.316], [0.055, 3.131, 17.517], [7.505, 5.75, 23.21], [0.247, 1.666, 19.054], [5.601, 0.152, 19.089], [0.535, 2.99, 20.669], [7.422, 1.074, 18.687], [3.998, 2.897, 20.857], [2.174, 9.238, 20.696], [4.002, 7.184, 24.736], [4.005, 4.379, 24.682], [2.275, 4.053, 20.567], [2.14, 8.874, 17.401], [0.501, 9.625, 24.68], [4.004, 5.752, 23.21], [9.238, 9.009, 17.137], [7.479, 5.023, 20.939], [7.509, 1.937, 24.751], [4.006, 0.505, 23.222], [0.507, 4.38, 24.677], [3.957, 6.801, 19.202], [5.759, 9.592, 22.731], [2.256, 6.872, 22.912], [5.76, 3.088, 24.316], [2.258, 1.62, 22.928], [0.907, 0.402, 17.348], [5.755, 6.866, 22.919], [0.551, 0.261, 20.826], [2.253, 9.595, 22.726], [9.258, 4.344, 22.726], [2.258, 3.091, 24.312], [5.758, 1.616, 22.934], [3.974, 1.323, 19.492], [7.934, 7.545, 16.955], [9.256, 1.62, 22.93], [7.507, 0.503, 23.223], [0.708, 5.53, 21.088], [9.276, 0.094, 18.818], [4.03, 5.484, 21.063], [2.254, 8.336, 24.305], [0.505, 8.147, 16.724], [5.574, 4.188, 20.655], [0.504, 5.754, 23.204], [7.51, 4.378, 24.684], [9.249, 9.595, 22.729], [9.238, 9.402, 20.612], [9.399, 4.197, 20.588], [0.506, 7.184, 24.732], [9.344, 9.894, 15.222], [9.287, 3.63, 15.145], [1.541, 9.271, 13.4], [2.638, 6.243, 13.509], [0.32, 6.914, 19.855], [7.504, 0.232, 20.913], [4.555, 0.875, 12.382], [5.547, 5.34, 18.975], [6.048, 4.064, 17.768], [2.295, 3.904, 17.064], [8.879, 3.483, 16.901], [1.798, 7.53, 12.134], [2.914, 2.014, 16.42], [7.932, 1.921, 13.432], [3.93, 9.777, 13.595], [9.687, 5.601, 19.24], [0.299, 3.014, 14.391], [1.636, 4.086, 14.771], [7.703, 6.594, 18.93], [7.908, 3.668, 13.922], [5.694, 9.702, 14.903], [4.674, 4.224, 16.683], [9.723, 0.198, 12.603], [5.832, 8.152, 16.497], [2.288, 2.461, 19.005], [0.145, 10.192, 13.98], [4.16, 4.26, 14.121], [8.812, 2.546, 19.518], [7.406, 0.546, 15.2], [0.4, 8.211, 21.137]]}, "structure_after_r2SCAN": {"cell_angstrom": [10.5, 10.5, 30.0], "elements": "O O Si O Si O O O O O Si Si O O O O O O O Si O O Si O O O O O Si O O O O Si O Si O Si O O Si O O O Si O O O Si O Si Si Si Si Si O O O O O O O O O Si Si Si Si O Si O Si O O O Hf O O O O O O O Hf Hf O O O O O Hf Hf O O O O O O Hf Hf O O Hf O Hf O O Hf Hf O Hf Hf O O Hf O Hf O O Hf O O O O O O Hf O Hf O O Hf O O O Hf O Hf Hf O O Hf Hf O O O O O Al O O O Al Ho Al Ho O O Ho O Al O Ho Al O O O Ho O Al O O Ho O", "tags": "111011001000011111000100110010101011101010011011010000000011000001111111212212121112222111212211112111111221122112221222212122221122111211222112111111111111111111111111111111", "positions_angstrom": [[2.578, 3.797, 12.084], [10.324, 4.712, 9.61], [2.333, 0.536, 9.476], [2.556, 7.418, 8.719], [2.72, 3.317, 10.552], [6.056, 6.14, 14.959], [2.048, 0.667, 7.892], [3.734, 3.728, 5.958], [1.588, 9.606, 9.852], [0.396, 8.59, 7.674], [4.088, 7.032, 8.369], [5.14, 9.681, 6.84], [4.251, 5.845, 7.281], [1.303, 1.096, 14.499], [3.898, 0.37, 9.856], [6.917, 3.614, 15.105], [0.409, 7.331, 10.076], [0.541, 5.854, 12.054], [7.866, 5.01, 7.569], [4.957, 4.532, 6.643], [5.914, 10.472, 8.041], [8.244, 10.468, 9.29], [1.022, 4.642, 8.532], [4.654, 8.32, 7.579], [6.386, 1.395, 10.364], [6.379, 8.776, 10.17], [7.579, 8.41, 7.87], [7.849, 2.363, 8.309], [9.489, 1.627, 12.167], [9.134, 9.117, 5.798], [10.61, 2.699, 12.548], [1.551, 3.405, 7.62], [7.083, 4.332, 9.955], [1.189, 8.236, 9.022], [8.277, 4.228, 17.35], [10.221, 5.941, 10.712], [4.35, 8.182, 11.801], [7.139, 3.821, 8.389], [6.334, 6.417, 11.652], [9.204, 5.132, 5.426], [3.071, 4.552, 13.425], [6.347, 9.361, 5.764], [3.873, 10.435, 6.166], [2.32, 4.607, 9.6], [4.826, 1.388, 10.783], [7.524, 7.031, 5.683], [8.664, 6.258, 10.8], [1.854, 1.938, 10.201], [2.306, 0.413, 6.308], [4.27, 2.88, 10.412], [7.704, 5.474, 6.021], [7.001, 9.549, 8.864], [0.225, 5.644, 5.814], [2.143, 3.384, 6.078], [7.676, 8.526, 6.245], [5.615, 3.677, 7.86], [6.231, 4.824, 5.614], [2.024, 1.841, 5.575], [4.837, 6.672, 9.706], [8.949, 2.008, 10.706], [0.423, 7.21, 5.358], [0.58, 5.734, 7.408], [1.295, 9.807, 5.643], [1.266, 4.502, 5.249], [0.193, 8.676, 6.083], [5.525, 7.57, 10.875], [7.442, 5.292, 11.24], [7.846, 1.482, 9.684], [7.815, 4.455, 12.545], [5.602, 4.629, 14.925], [3.194, 9.766, 15.358], [2.348, 0.628, 15.732], [9.882, 6.473, 22.455], [8.166, 7.769, 20.3], [8.132, 9.226, 24.228], [6.385, 7.937, 23.848], [4.531, -0.145, 20.681], [2.886, 3.953, 22.265], [6.364, 7.531, 18.453], [4.636, 1.543, 24.287], [2.479, 7.31, 18.761], [7.884, 9.706, 16.807], [6.38, 2.375, 18.43], [9.888, 2.694, 23.853], [1.134, 0.109, 22.754], [6.39, 3.945, 22.268], [1.138, 1.543, 24.282], [8.431, 1.674, 16.518], [3.332, 9.83, 18.507], [10.151, 7.686, 18.605], [9.883, 7.938, 23.847], [6.438, 8.823, 20.102], [4.629, 9.227, 24.222], [8.133, 6.786, 24.275], [3.178, 4.796, 18.529], [4.588, 7.793, 20.263], [4.3, 7.356, 16.882], [0.642, 2.771, 17.171], [8.134, 5.354, 22.748], [0.827, 1.265, 18.697], [6.185, -0.218, 18.66], [1.117, 2.628, 20.271], [7.995, 0.705, 18.26], [4.642, 2.52, 20.399], [2.784, 8.86, 20.238], [4.631, 6.788, 24.274], [4.634, 3.983, 24.22], [2.883, 3.662, 20.154], [2.705, 8.536, 16.957], [1.129, 9.229, 24.219], [4.632, 5.356, 22.748], [9.793, 8.634, 16.724], [8.093, 4.669, 20.486], [8.138, 1.541, 24.289], [4.634, 0.109, 22.76], [1.136, 3.984, 24.216], [4.559, 6.43, 18.731], [6.388, 9.196, 22.27], [2.884, 6.476, 22.45], [6.388, 2.692, 23.855], [2.887, 1.224, 22.466], [1.432, 0.086, 16.972], [6.384, 6.47, 22.458], [1.165, -0.112, 20.39], [2.881, 9.199, 22.264], [9.886, 3.948, 22.265], [2.887, 2.695, 23.851], [6.387, 1.22, 22.473], [4.57, 0.969, 19.037], [8.483, 7.189, 16.524], [9.884, 1.224, 22.469], [8.135, 0.106, 22.761], [1.312, 5.162, 20.642], [9.841, -0.298, 18.407], [4.673, 5.105, 20.611], [2.883, 7.94, 23.844], [1.066, 7.818, 16.286], [6.196, 3.827, 20.15], [1.133, 5.358, 22.743], [8.138, 3.982, 24.223], [9.878, 9.199, 22.268], [9.822, 8.992, 20.169], [9.998, 3.84, 20.127], [1.134, 6.788, 24.27], [9.833, 9.6, 14.867], [9.737, 3.493, 14.92], [1.9, 9.142, 13.088], [2.991, 6.13, 13.433], [0.929, 6.536, 19.402], [8.1, -0.144, 20.473], [4.654, 0.924, 12.304], [6.14, 4.99, 18.503], [6.585, 3.728, 17.163], [2.77, 3.583, 16.76], [9.467, 3.133, 16.659], [2.124, 7.351, 12.001], [3.444, 1.721, 16.046], [8.272, 1.824, 13.304], [4.303, 9.682, 13.386], [10.313, 5.231, 18.774], [0.725, 2.865, 14.13], [2.079, 3.891, 14.598], [8.285, 6.213, 18.477], [8.228, 3.511, 13.904], [6.163, 9.465, 14.545], [4.962, 4.151, 16.393], [9.991, 0.12, 12.362], [6.401, 7.905, 16.114], [2.859, 2.1, 18.623], [0.536, 10.062, 13.633], [4.603, 4.109, 13.769], [9.392, 2.167, 19.102], [7.927, 0.196, 14.832], [1.01, 7.831, 20.686]]}, "notes_on_the_results": {"known_limit": "Where our DFT code holds a lanthanide's 4f shell in the core, it uses pslibrary's PAW files with an added f projector. That projector was set by agreement with VASP, so a repeat in VASP isn't wholly independent. "}, "run_times": ["melt and quench of 2 cells with the learned potential PET-MAD, 64 runs (174 atoms): 2,247 to 5,195 s each on 4 vCPUs (AMD EPYC, Intel Xeon).", "r²SCAN relaxation in our DFT code, 128 runs (174 atoms): 154 to 872 s each on 16 vCPUs (AMD EPYC, Intel Xeon).", "HSE06 single point in our DFT code, 4 runs (174 atoms): 819 to 1,365 s each on 16 vCPUs (AMD EPYC, Intel Xeon)."]}